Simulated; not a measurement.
{"formula": "BaAgAuSe2", "space_group": "Cmme", "property": "effective masses", "method": {"name": "r²SCAN+rVV10 without spin–orbit coupling or phonons, as the bare bands' conductivity masses, averaged over each edge's carriers at 300 K", "program": "The DFT code and BoltzTraP2 26.3.1", "known_error": "In our tests against HSE06 with spin–orbit coupling, r²SCAN's mean masses were 8% off for the electrons of 12 semiconductors and 13% off for the holes of nine, which were mostly too light."}, "notes": ["A carrier's mass is the harmonic mean over directions.", "The distance to the next band is the least at one k-point, among the states within 0.1 eV of the edge.", "Spin–orbit coupling on its heavy atoms can change the masses markedly.", "Coordinates of k are in the reciprocal axes of the conventional cell.", "The remaining notes are on the crystal's structure and ground state.", "r²SCAN+rVV10 puts Cu's and Ag's filled d levels too high, so such a compound's gap is typically 0.6 to 1.1 eV too narrow, and can close."], "values": {"electron_mass_mₑ": 0.36, "electron_masses_by_direction_mₑ": {"along b": 0.19, "along c": 0.49, "along a": 0.79}, "electron_density_of_states_mass_mₑ": 1.0, "effective_density_of_conduction_states_at_300_K_per_cm3": 2.7e+19, "conduction_bottom_at": "near k = (0.4, 1, 0.42)", "distance_to_the_next_conduction_band_eV": 0.08, "hole_mass_mₑ": 0.36, "hole_masses_by_direction_mₑ": {"along a": 0.22, "along b": 0.33, "along c": 1.6}, "hole_density_of_states_mass_mₑ": 0.47, "effective_density_of_valence_states_at_300_K_per_cm3": 8.1e+18, "valence_top_at": "zone-boundary point k = (0, 0, 0.5)", "distance_to_the_next_valence_band_eV": 1.07}, "structure": {"cell": {"a": 6.044, "b": 14.517, "c": 5.725}, "sites": [["Ag", "4a", 0.25, 0, 0], ["Ba", "4g", 0, 0.25, 0.2568], ["Au", "4d", 0, 0, 0.5], ["Se", "8m", 0, 0.134, 0.7598]], "relaxed_in": "r²SCAN+rVV10", "starting_structure": "a calculated one from the Alexandria database"}, "ground_state": {"method": "r²SCAN+rVV10", "program": "dft", "energy_above_hull_meV_per_atom": 20, "magnetic_order": "none"}, "run_times": {"this_property": ["r²SCAN+rVV10 single point with band energies, 2 runs (10 atoms, 90 k-points): 15 s (bands at 1 k-point) and 29 s (bands at 42 k-points) on 4 vCPUs (AMD EPYC).", "r²SCAN+rVV10 single point with band energies, 5 runs (10 atoms, 90 k-points): from 18 s (bands at 251 k-points) to 27 s (bands at 215 k-points) on 16 vCPUs (AMD EPYC), summing to 1.8 min.", "BoltzTraP2, band interpolation and Boltzmann transport (10 atoms, 3 bands, 728 irreducible k-points): 22 s on 4 vCPUs (AMD EPYC).", "Together these used 34 vCPU-minutes."]}}